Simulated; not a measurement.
{"formula": "NdPt5", "space_group": "P6/mmm", "property": "shifts of the vibrations at Γ with pressure", "method": {"name": "harmonic modes at Γ, from force constants by perturbation theory in r²SCAN, in cells with 2% less and more volume, with the shape and atoms relaxed", "program": "Our DFT code, with our own scripts for the modes and their slopes", "known_error": "In our only test on a metal, Sb, the slope was nearly twice the measured one, while in 14 insulators without moments, half of 62 measured slopes, all under 10 cm⁻¹ per GPa, were met within 0.4."}, "notes": ["A Grüneisen parameter is −d ln ν/d ln V, and a slope is that times the frequency over the bulk modulus, both at zero pressure and 0 K.", "Under 50 cm⁻¹ neither a Grüneisen parameter nor a slope counts as a value, since a small error in the forces can change them much.", "In our tests, two codes' Grüneisen parameters differed by up to 0.15 for lines above 170 cm⁻¹, and mostly by up to 0.4 for those from 90 to 150, and none under 90 was compared. For a line near 90 cm⁻¹ that pressure softens fast, they were −5.9 and −4.4.", "In our tests on 20 non-magnetic metals in r²SCAN, 1.5 times the k-points along each axis changed the highest line's Grüneisen parameter by 3% or less in 18, and by 10 and 14% in the other two.", "The k-points can move a metal's low modes far: in our tests a denser mesh raised one by half in one metal, and made a large imaginary one real in another.", "Our tests of these vibrations against measurement had no crystal with a partly filled 4f shell in the core.", "The values leave out spin–orbit coupling.", "The remaining notes are on the crystal's structure and ground state.", "Nd is calculated as trivalent, with its 4f electrons held in the core, so their moment and levels are left out. Its PAW file is pslibrary's, regenerated with an added f projector that was set by agreement with VASP.", "The ground state's values with spin–orbit coupling are our DFT code's without it, plus the changes that VASP finds in r²SCAN, since our DFT code can't add it with our PAW files that hold 4f electrons in the core."], "caution": "Some of these results are doubtful; see the notes after them.", "values": {"highest_mode_slope_cm-1_per_GPa": 2.8, "highest_mode_gruneisen_parameter": 2.5, "least_gruneisen_parameter_of_modes_from_50_cm-1": 2.2, "modes": [{"frequency_cm-1": 29, "symmetry": "A2u", "allowed_in": "infrared", "gruneisen_parameter": null, "slope_cm-1_per_GPa": null, "kinetic_energy_and_motion": "Nd 87%"}, {"frequency_cm-1": 38, "symmetry": "B1u", "allowed_in": "neither Raman nor infrared", "gruneisen_parameter": null, "slope_cm-1_per_GPa": null, "kinetic_energy_and_motion": "Pt 100%"}, {"frequency_cm-1": 73, "symmetry": "E1u", "allowed_in": "infrared", "gruneisen_parameter": 3.2, "slope_cm-1_per_GPa": 1.2, "kinetic_energy_and_motion": "Pt 69%, Nd 31%"}, {"frequency_cm-1": 98, "symmetry": "E2g", "allowed_in": "Raman", "gruneisen_parameter": 2.9, "slope_cm-1_per_GPa": 1.4, "kinetic_energy_and_motion": "Pt 100%"}, {"frequency_cm-1": 112, "symmetry": "E1u", "allowed_in": "infrared", "gruneisen_parameter": 3.0, "slope_cm-1_per_GPa": 1.7, "kinetic_energy_and_motion": "Nd 56%, Pt 44%"}, {"frequency_cm-1": 131, "symmetry": "E2u", "allowed_in": "neither Raman nor infrared", "gruneisen_parameter": 2.2, "slope_cm-1_per_GPa": 1.4, "kinetic_energy_and_motion": "Pt 100%"}, {"frequency_cm-1": 159, "symmetry": "B1g", "allowed_in": "neither Raman nor infrared", "gruneisen_parameter": 2.4, "slope_cm-1_per_GPa": 1.9, "kinetic_energy_and_motion": "Pt 100%"}, {"frequency_cm-1": 176, "symmetry": "E1u", "allowed_in": "infrared", "gruneisen_parameter": 2.4, "slope_cm-1_per_GPa": 2.1, "kinetic_energy_and_motion": "Pt 99%"}, {"frequency_cm-1": 210, "symmetry": "A2u", "allowed_in": "infrared", "gruneisen_parameter": 2.27, "slope_cm-1_per_GPa": 2.4, "kinetic_energy_and_motion": "Pt 100%"}, {"frequency_cm-1": 227, "symmetry": "B2u", "allowed_in": "neither Raman nor infrared", "gruneisen_parameter": 2.5, "slope_cm-1_per_GPa": 2.8, "kinetic_energy_and_motion": "Pt 100%"}], "bulk_modulus_GPa": 199, "percent_change_of_axes_for_1_percent_of_volume": {"a": 0.36, "c": 0.27}}, "structure": {"cell": {"a": 5.375, "c": 4.415}, "sites": [["Nd", "1a", 0, 0, 0], ["Pt", "2c", "1/3", "2/3", 0], ["Pt", "3g", 0.5, 0, 0.5]], "relaxed_in": "r²SCAN", "starting_structure": "a measured one from the Crystallography Open Database"}, "ground_state": {"method": "r²SCAN", "program": "our DFT code", "energy_above_hull_meV_per_atom": 0, "magnetic_order_without_4f_moments": "none"}, "notes_on_the_results": {"notes": ["If it's really a metal, free electrons largely hide the infrared lines.", "A separate calculation of its harmonic spectrum, by frozen waves, found no imaginary mode at its own wavevectors."]}, "run_times": {"this_property": ["Our DFT code, r²SCAN relaxation in a fixed cell, 7 runs (6 atoms, 891 k-points, 1 step): 14 to 25 s each on 4 vCPUs (Intel Xeon), summing to 2.0 min.", "Our DFT code, r²SCAN DFPT Γ-point phonons with their ground state, 3 runs (6 atoms, 891 k-points): 3.3 to 6.4 min each on 16 vCPUs, summing to 13 min.", "Together these used 3.6 vCPU-hours."]}}